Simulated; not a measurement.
{"formula": "Rb2O2", "space_group": "Cmce", "property": "band gap", "method": {"name": "HSE06, without phonons or spin–orbit coupling, but for the values that name the coupling", "program": "dft", "known_error": "In our tests on 150 semiconductors to which it gave 1 to 4 eV, HSE06 missed the measured gap by 0.3 eV on average, and was up to about 1 eV too narrow in ionic ones."}, "values": {"band_gap_eV": 3.65, "gap_type": "direct", "valence_top_at": "Γ", "conduction_bottom_at": "Γ", "least_direct_gap_eV": 3.65, "band_gap_with_spin_orbit_eV": 3.65}, "structure": {"cell": {"a": 7.074, "b": 7.307, "c": 6.82}, "sites": [["Rb", "8e", 0.25, 0.1622, 0.25], ["O", "8f", 0, 0.0827, 0.5657]], "relaxed_in": "r²SCAN", "starting_structure": "a calculated one from the Alexandria database"}, "ground_state": {"method": "r²SCAN", "program": "dft", "energy_above_hull_meV_per_atom": 0, "band_gap_eV": 2.53, "magnetic_order": "none"}, "notes_on_the_results": {"notes": ["Spin–orbit coupling doesn't change the gap in r²SCAN on this structure, and so is taken not to change HSE06's."]}, "run_times": {"this_property": ["HSE06 single point with band energies (8 atoms, 64 k-points, bands at 2 k-points): 11 s on 16 vCPUs (Intel Xeon).", "r²SCAN+SOC single point with band energies (8 atoms, 72 k-points, with a search for the band edges over many further k-points): 10 s on 16 vCPUs (Intel Xeon).", "Together these used 5.6 vCPU-minutes.", "Of these, the runs added for a study of the band edges with spin–orbit coupling (methods run: r²SCAN+SOC) used 2.7 vCPU-minutes.", "A calculation may also rest on runs that weren't added for it."]}}